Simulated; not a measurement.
{"formula": "YTiO3", "space_group": "Pnma", "property": "the optical frequencies, with the atoms that move in each", "method": {"name": "lattice dynamics at Γ, starting from the crystal as relaxed in PBE", "program": "our DFT code", "run_in": "PBE", "as_run": ["Our DFT code calculated the vibrations at Γ by perturbation theory in PBE, for the relaxed crystal, in its magnetic order."], "in_general": "The harmonic frequencies at the zone centre of the primitive cell are calculated in the ground state's own method and magnetic order, for a metal or an insulator. They leave out the longitudinal shift, anharmonicity and the rest of the zone, so they can't show that a crystal is stable. Against 15 or more crystals' measurements, r²SCAN's and HSE06's highest frequency was typically 2 or 3% off, more if soft. Our DFT code gives the force constants, or VASP the forces on displaced atoms, from which our own scripts take them. The scripts impose the crystal's symmetry and the acoustic sum rule, and find the modes.", "caveats": ["The ground state's runs didn't search the filling of the open d or f shell, so a state of lower energy, perhaps with a gap, may have been missed."]}, "notes": ["Our DFT code calculated the vibrations at Γ by perturbation theory in PBE, for the relaxed crystal, in its magnetic order."], "structure": {"cell": {"a": 5.703, "b": 7.681, "c": 5.331}, "sites": [["Y", "4c", 0.0716, 0.25, 0.4778], ["Ti", "4a", 0, 0, 0], ["O", "4c", 0.4537, 0.25, 0.6217], ["O", "8d", 0.1976, 0.5582, 0.6904]], "relaxed_in": "PBE", "starting_structure": "a measured one from the Crystallography Open Database"}, "values": {"lowest_optical_vibration_at_Γ_in_cm⁻¹": 88, "highest_vibration_at_Γ_without_the_longitudinal_shift_in_cm⁻¹": 507}, "notes_on_the_results": {"notes": ["Optical vibrations at Γ in cm⁻¹, each with the element that has the largest share of its kinetic energy: 88 (67% Y), 127 (93% Y), 127 (75% Y), 136 (93% Y), 138 (68% Y), 140 (74% Y), 145 (92% Y), 154 (51% O), 157 (79% Y), 161 (40% Ti), 183 (45% Y), 185 (74% Ti), 197 (97% Y), 212 (38% Y), 221 (88% Ti), 236 (74% Ti), 245 (76% O), 256 (78% O), 264 (59% O), 272 (93% O), 281 (56% Ti), 284 (71% Ti), 299 (97% O), 301 (92% O), 301 (51% Ti), 304 (98% O), 316 (73% Ti), 317 (67% O), 318 (94% O), 325 (94% O), 327 (65% O), 335 (67% Ti), 340 (74% Ti), 342 (52% O), 345 (67% O), 373 (86% O), 384 (73% Ti), 386 (100% O), 400 (97% O), 404 (100% O), 407 (89% O), 425 (100% O), 438 (100% O), 440 (90% O), 451 (99% O), 460 (91% O), 461 (100% O), 465 (100% O), 474 (87% O), 475 (97% O), 485 (93% O), 486 (96% O), 494 (100% O), 496 (83% O), 498 (100% O), 502 (92% O), 507 (98% O).", "Each element's frequency in cm⁻¹, if one of its atoms moved in every primitive cell, all in step, with the other atoms held, as a root mean square over sites and directions: Y 176, Ti 289 and O 385. The root mean square of all the frequencies at Γ, with the three acoustic ones as zero, is 335 cm⁻¹."]}, "run_times": {"this_calculation": ["Our DFT code, PBE DFPT Γ-point phonons with their ground state (20 atoms, 392 k-points, spin-polarised): 51 min on 16 vCPUs (AMD EPYC)."]}}